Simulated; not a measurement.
{"title": "Al dissolved in Re", "series": ["Al in elemental metals, on the host's site", "Guests in Re, on the host's site"], "method": "Plane-wave PAW DFT in our DFT code, in a neutral periodic cell of the ideal crystal, of fixed size, at 0 K, with no zero-point energy or spin–orbit coupling. The learned potential PET-OMat-S 1.0 proposed starting structures, and gives none of the values. r²SCAN relaxed them with quicker settings: a 2×2×2 k-mesh, a smearing of 0.2 eV, coarser grids, larger cores for a host's late metals, and plane waves that fade out around 390 eV. r²SCAN's energies are single points at those structures, on a 6×6×5 mesh (interpolated from a coarser one) with that cutoff at 450 eV and a search for lower electronic and magnetic states, and are extrapolated from a smearing of 0.1 eV to none. PBEsol, RPBE and optB86b-vdW gave single points on the coarse mesh, with spin only where r²SCAN has moments and with those structures stretched to each one's own lattice, and take r²SCAN's correction for the mesh.", "definitions": "A solution energy is that of putting one guest atom in the crystal, and is positive where that costs energy. The guest comes from face-centred cubic Al. A removed host atom joins the host. A relaxation volume is by how much the defect would swell the crystal at a fixed shape (which the bulk modulus also assumes), from the cell's pressure. The strain energy is roughly what that swelling would take off the solution energy, and hasn't been taken off. A route's highest saddle includes the making of any vacancy, and so is its activation energy in equilibrium, along its easiest direction. Routes and sites that aren't listed aren't compared, and may be lower.", "known_errors": "These solution energies haven't been checked against measurements. In metals, solutes' activation energies by vacancies were on average 6% off the measured ones, and their differences 74%. That misses our mark for the differences. In tests, a final mesh 1.6 times as dense moved 9 solution energies by 0.03 eV on average (0.9% of their size, and 0.06 eV at most). Cells of twice the size moved 15 solution energies by 0.05 eV on average (1.4% of their size, and 0.19 eV at most). VASP in our DFT code's place moved 9 solution energies by 0.01 eV on average (0.3% of their size, and 0.03 eV at most).", "host": {"name": "Re", "structure": "hexagonal close-packed", "space_group": "P6_3/mmc (194)", "r²SCAN lattice constants, Å": [2.759, 2.759, 4.46], "r²SCAN bulk modulus, GPa": 387, "supercell": "96 sites, at least 11.04 Å from their images"}, "sites": {"on the Re site": {"solution energy, eV": {"r²SCAN": -0.17, "PBEsol": 0.03, "RPBE": -0.06, "optB86b-vdW": 0.03}, "agreement": "r²SCAN, PBEsol, RPBE and optB86b-vdW put it from -0.17 to 0.03 eV, a spread of 118% of r²SCAN's value, and differ on its sign.", "in r²SCAN": {"guest's nearest atoms' distances, Å": {"Re": [2.76, 2.76, 2.76, 2.76, 2.76, 2.76, 2.76, 2.76, 2.76, 2.76, 2.76, 2.76]}, "guest's Bader charge, e": 1.99, "guest's Bader volume, Å³": 5.2, "guest's moment, μB": 0.0, "relaxation volume, Å³": -0.2, "those distances in the perfect crystal, Å": {"Re": [2.74, 2.74, 2.74, 2.74, 2.74, 2.74, 2.76, 2.76, 2.76, 2.76, 2.76, 2.76]}, "guest's distance from the site, Å": 0.0, "largest move of a host atom, Å": 0.1, "strain energy of the fixed cell, eV": 0.0, "atoms around the guest (x y z from it, Å)": "Re -1.37 -0.79 2.26; Re 1.37 -0.79 -2.26; Re 0.00 1.58 -2.26; Re 2.76 -0.01 0.00; Re 0.00 1.58 2.26; Re 1.39 -2.38 0.00; Re 1.37 -0.79 2.26; Re -1.37 -0.79 -2.26; Re 1.36 2.40 0.00; Re -1.40 -2.38 0.00; Re -2.76 -0.02 0.00; Re -1.37 2.40 0.00"}}}, "compared": {"each route's highest saddle over the guest on its lowest site, eV": {"by vacancies": {"r²SCAN": 4.79, "PBEsol": 5.05, "RPBE": 4.58, "optB86b-vdW": 4.83}}}, "run_times": ["r²SCAN relaxation of the perfect supercell, in our DFT code (96 atoms): 49 s on 16 vCPUs (AMD EPYC).", "r²SCAN single points at the full cutoff, on the fine mesh with a search for lower electronic states, and on the coarse mesh, in our DFT code, 2 runs (96 atoms): 520 to 837 s each on 16 vCPUs (AMD EPYC).", "single points in PBEsol, RPBE, optB86b-vdW, in our DFT code, 2 runs (96 atoms): 114 to 197 s each on 8 vCPUs (AMD EPYC, Intel Xeon).", "relaxations of a reference crystal or molecule in each functional, in our DFT code, 4 runs (2 to 4 atoms): 5 to 14 s each on 8 vCPUs (AMD EPYC).", "a search for single sites' forms with the learned potential PET-OMat-S 1.0, which only proposes structures (96 atoms): 49 s on 4 vCPUs (AMD EPYC).", "r²SCAN relaxations of one site, in our DFT code (96 atoms): 80 s on 8 vCPUs (AMD EPYC)."]}